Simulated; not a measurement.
{"formula": "C9H11CuNO3", "space_group": "P-1", "property": "magnetic ground state among collinear orders", "method": {"name": "r²SCAN+rVV10", "program": "dft", "known_error": "On insulators without a U in our tests, it told rightly whether a magnet has a net moment or is an antiferromagnet in 124 of 135, missed measured ordered moments by 0.4 μB on average, and gave an order to 9 of 22 that really have none. Its competing phases and elements may have used any of our builds. Put on one zero, their energies agreed within 0.13 meV per atom in nine of ten, but about one magnetic run in fifty ended in another state."}, "notes": ["The moments are spins alone, and a site's is that within a sphere whose radius is about 0.4 of its atom's shortest bond.", "A label such as O2 counts that element's sites, in the structure's order.", "r²SCAN binds monovalent Cu in oxides too weakly against divalent Cu and the metal, by about 0.1 eV for each Cu atom in our test against measurement. So it makes Cu₂O unstable against CuO and Cu, though the real one is stable.", "Without a U, the gap in r²SCAN+rVV10 of a compound with moments on an open d shell can be several times too narrow."], "caution": "Some of these results are doubtful; see the notes after them.", "values": {"magnetic_order": "antiferromagnetic", "kind_of_order_is_decided_in_this_method": true, "net_moment_μB_per_formula_unit": 0.0, "site_moments_μB": {"N": [0.05, -0.05], "Cu": [0.61, -0.61], "O2": [0.06, -0.06]}, "list_of_orders": [{"order": "the ground state's order (spins opposed in all of the Cu–Cu pairs at 3.04 Å, all at 5.96 Å, all at 6.35 Å and all at 8.40 Å)", "energy_meV_per_magnetic_atom": -72}, {"order": "spins opposed in all of the Cu–Cu pairs at 3.04 Å, all at 5.96 Å, none at 6.35 Å and all at 8.40 Å", "energy_meV_per_magnetic_atom": -72}, {"order": "spins opposed in all of the Cu–Cu pairs at 3.04 Å, all at 5.96 Å, all at 6.35 Å and none at 8.40 Å", "energy_meV_per_magnetic_atom": -72}, {"order": "spins opposed in all of the Cu–Cu pairs at 3.04 Å, none at 5.96 Å, none at 6.35 Å and none at 8.40 Å", "energy_meV_per_magnetic_atom": -72}, {"order": "parallel spins", "energy_meV_per_magnetic_atom": 0}]}, "structure": {"cell": {"a": 7.225, "b": 7.8, "c": 8.513, "alpha": 99.83, "beta": 103.74, "gamma": 95.06}, "sites": [["N", "2i", 0.2164, 0.3669, 0.4823], ["H", "2i", 0.0236, 0.9237, 0.1302], ["H", "2i", 0.1069, 0.8964, 0.8415], ["H", "2i", 0.2095, 0.1814, 0.098], ["H", "2i", 0.2365, 0.5308, 0.7033], ["H", "2i", 0.2249, 0.4799, 0.1217], ["H", "2i", 0.28, 0.8078, 0.596], ["H", "2i", 0.2681, 0.7815, 0.2979], ["H", "2i", 0.3286, 0.1093, 0.2758], ["H", "2i", 0.3042, 0.7271, 0.0041], ["H", "2i", 0.4802, 0.6187, 0.9259], ["H", "2i", 0.4597, 0.8428, 0.9159], ["Cu", "2i", 0.1385, 0.1678, 0.5772], ["C", "2i", 0.0226, 0.0478, 0.2132], ["C", "2i", 0.2035, 0.1703, 0.2228], ["C", "2i", 0.2154, 0.3501, 0.3217], ["C", "2i", 0.2378, 0.5281, 0.576], ["C", "2i", 0.2295, 0.4983, 0.2519], ["C", "2i", 0.2591, 0.6802, 0.5154], ["C", "2i", 0.2523, 0.6646, 0.3489], ["C", "2i", 0.4109, 0.1966, 0.842], ["C", "2i", 0.4509, 0.7422, -0.0099], ["O", "2i", 0.0192, 0.0154, 0.3686], ["O", "2i", 0.2655, 0.2802, 0.8064], ["O", "2i", 0.4396, 0.0702, 0.7441]], "relaxed_in": "r²SCAN+rVV10", "starting_structure": "a measured one from the Crystallography Open Database"}, "ground_state": {"method": "r²SCAN+rVV10", "program": "dft", "energy_above_hull_meV_per_atom": 188}, "notes_on_the_results": {"notes": ["By their coarse meshes of k-points, the list's energies can be several meV off.", "Some of its opposed spins lie within one molecule or ion, so they may only be paired there, with no long-range order.", "Its volume ends 8% smaller and its cell's a ends 6% shorter than in the measured structure from which it began. The calculation leaves out thermal and zero-point expansion.", "Spins are opposed in all of the Cu–Cu pairs at 3.04 Å. The spins form alternating (010) layers, 2.6 to 5.1 Å apart.", "This is the lowest state found from 29 collinear starts. The list's distances and energies, per Cu, are from rougher runs with fewer k-points, on one structure close to the final one. With the two compared states relaxed and with the full k-points, this state lies 43 meV per Cu below parallel spins. The list leaves out further states, from −0.1 up."]}}